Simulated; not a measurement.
{"formula": "Cs4Cu2BiAs", "space_group": "Amm2", "property": "band gap", "method": {"name": "HSE06, without phonons or spin–orbit coupling, but for the values that name the coupling", "program": "dft", "known_error": "In our tests on 56 compounds of Tl, Pb or Bi, HSE06 without spin–orbit coupling missed the measured gap by 0.5 eV on average, and was usually too wide."}, "notes": ["The change that spin–orbit coupling makes to the gap is from HSE06 made self-consistent with it.", "In our tests on 16 gaps under 4 eV, HSE06 with the coupling was 0.2 eV narrower than measured on average, and it can be 1 eV narrower in an ionic crystal."], "structure": {"cell": {"a": 6.628, "b": 11.518, "c": 7.738}, "sites": [["Cs", "4d", 0, 0.1598, 0], ["Cs", "4e", 0.5, 0.1717, 0.3331], ["Cu", "4c", 0.2976, 0, 0.6929], ["Bi", "2a", 0, 0, 0.4736], ["As", "2b", 0.5, 0, 0.9336]], "relaxed_in": "r²SCAN+rVV10", "starting_structure": "a calculated one from the Open Quantum Materials Database"}, "values": {"band_gap_eV": 1.61, "gap_type": "direct", "valence_top_at": "Γ", "conduction_bottom_at": "Γ", "least_direct_gap_eV": 1.61, "band_gap_with_spin_orbit_eV": 1.43, "gap_type_with_spin_orbit": "indirect", "least_direct_gap_with_spin_orbit_eV": 1.51}, "ground_state": {"method": "r²SCAN+rVV10", "program": "dft", "energy_above_hull_meV_per_atom": 39, "band_gap_eV": 1.23, "band_gap_with_spin_orbit_eV": 1.14, "magnetic_order": "none"}, "run_times": {"this_property": ["HSE06 single point with band energies, 2 runs (8 atoms): 21 s (3×3×3 k-mesh, bands at 2 k-points) and 55 s (64 k-points, bands at 3 k-points) on 16 vCPUs (Intel Xeon).", "HSE06+SOC single point with band energies (8 atoms, 3×3×3 k-mesh, bands at 2 k-points): 3.0 min on 16 vCPUs (Intel Xeon).", "Together these used 69 vCPU-minutes."]}}